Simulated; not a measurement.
{"formula": "MoZn13", "space_group": "C2/m", "property": "electric field gradients and quadrupole couplings", "method": {"name": "r²SCAN", "program": "dft", "known_error": "In our tests on 74 crystals, 83 quadrupole couplings of various elements lay typically 10% from the measured ones, and within 25% four times in five, though small ones can be far off."}, "notes": ["The gradients are for atoms at rest. Vzz is the tensor's principal value of largest size. A coupling is the size of eQVzz/h, for the isotope's tabulated quadrupole moment Q (Stone, IAEA, INDC(NDS)-0833, 2021). A site's number counts its element's sites in the structure's order."], "caution": "Some of these results are doubtful; see the notes after them.", "structure": {"cell": {"a": 10.56, "b": 7.752, "c": 5.215, "beta": 100.45}, "sites": [["Mo", "2a", 0, 0, 0], ["Zn", "2c", 0, 0, 0.5], ["Zn", "4i", 0.2339, 0, 0.887], ["Zn", "4i", 0.3795, 0, 0.5396], ["Zn", "8j", 0.0743, 0.2898, 0.8038], ["Zn", "8j", 0.1747, 0.1905, 0.303]], "relaxed_in": "r²SCAN", "starting_structure": "a calculated one from the Open Quantum Materials Database"}, "values": {"sites": {"Mo": {"Vzz_1e21_V_per_m2": -5.71, "asymmetry": 0.56, "isotope": "95Mo", "quadrupole_coupling_size_MHz": 3.04, "highest_NQR_line_MHz": 0.864}, "Zn1": {"Vzz_1e21_V_per_m2": -11.7, "asymmetry": 0.02, "Vzz_axis": "towards a neighbouring Mo", "isotope": "67Zn", "quadrupole_coupling_size_MHz": 34.6, "highest_NQR_line_MHz": 10.4}, "Zn2": {"Vzz_1e21_V_per_m2": -7.48, "asymmetry": 0.02, "Vzz_axis": "towards a neighbouring Mo", "isotope": "67Zn", "quadrupole_coupling_size_MHz": 22.1, "highest_NQR_line_MHz": 6.62}, "Zn3": {"Vzz_1e21_V_per_m2": 4.44, "asymmetry": 0.05, "Vzz_axis": "at 71° to its shortest bond (to Zn)", "isotope": "67Zn", "quadrupole_coupling_size_MHz": 13.1, "highest_NQR_line_MHz": 3.92}, "Zn4": {"Vzz_1e21_V_per_m2": -7.73, "asymmetry": 0.27, "Vzz_axis": "towards a neighbouring Mo", "isotope": "67Zn", "quadrupole_coupling_size_MHz": 22.8, "highest_NQR_line_MHz": 6.74}, "Zn5": {"Vzz_1e21_V_per_m2": -7.19, "asymmetry": 0.53, "Vzz_axis": "towards a neighbouring Mo", "isotope": "67Zn", "quadrupole_coupling_size_MHz": 21.2, "highest_NQR_line_MHz": 6.06}}}, "ground_state": {"method": "r²SCAN", "program": "dft", "energy_above_hull_meV_per_atom": 22, "magnetic_order": "none"}, "notes_on_the_results": {"notes": ["At Mo, a coarser mesh of k-points may change the gradient by up to a quarter, or by 0.04 × 10²¹ V/m² where it is small."]}, "run_times": {"this_property": ["r²SCAN single point with electric field gradients, 2 runs (14 atoms): 21 s (480 k-points) and 40 s (972 k-points) on 16 vCPUs (AMD EPYC)."]}}